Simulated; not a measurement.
{"formula": "BiClF2", "space_group": "Cmcm", "property": "band gap", "method": {"name": "HSE06, without phonons or spin–orbit coupling, but for the values that name the coupling", "program": "dft", "known_error": "In our tests on 56 compounds of Tl, Pb or Bi, HSE06 without spin–orbit coupling missed the measured gap by 0.5 eV on average, and was usually too wide."}, "notes": ["HSE06's band edges were sought on its k-mesh, at points where the ground state's bands lie at or near their edges, and where its own levels pointed to a narrower gap. So a place that symmetry doesn't fix is usually taken from those bands, and is only rough.", "The change that spin–orbit coupling makes to the gap is from HSE06 made self-consistent with it.", "In our tests on 16 gaps under 4 eV, HSE06 with the coupling was 0.2 eV narrower than measured on average, and it can be 1 eV narrower in an ionic crystal.", "Coordinates of k are in the reciprocal axes of the conventional cell."], "caution": "The crystal's structure or ground state is in some doubt; see the notes after the results.", "values": {"band_gap_eV": 4.54, "gap_type": "indirect", "valence_top_at": "near k = (0.17, 1, 0.25)", "conduction_bottom_at": "zone-boundary point k = (0, 1, 0)", "least_direct_gap_eV": 4.63, "least_direct_gap_at": "zone-boundary point k = (0, 1, 0)", "band_gap_with_spin_orbit_eV": 3.78, "least_direct_gap_with_spin_orbit_eV": 3.85}, "structure": {"cell": {"a": 3.867, "b": 9.882, "c": 7.103}, "sites": [["Bi", "4c", 0, 0.2577, 0.25], ["Cl", "4c", 0, 0.5469, 0.25], ["F", "8f", 0, 0.1762, 0.5661]], "relaxed_in": "r²SCAN+rVV10", "starting_structure": "a calculated one, made by putting other elements into a structure from the Materials Project or the Crystallography Open Database and relaxing it with the learned potential PET-OMat"}, "ground_state": {"method": "r²SCAN+rVV10", "program": "dft", "energy_above_hull_meV_per_atom": 14, "band_gap_eV": 3.93, "band_gap_with_spin_orbit_eV": 3.18, "magnetic_order": "none"}, "notes_on_the_results": {"notes": ["The remaining notes are on the crystal's structure and ground state.", "The crystal's strongest bonds, judged by their lengths, formed layers before its relaxation, and now form a three-dimensional network."]}, "run_times": {"this_property": ["HSE06 single point with band energies, 2 runs (8 atoms, bands at 4 k-points): 8 s (48 k-points) and 10 s (45 k-points) on 16 vCPUs (AMD EPYC).", "HSE06+SOC single point with band energies (8 atoms, 45 k-points, bands at 4 k-points): 53 s on 16 vCPUs (AMD EPYC).", "Together these used 19 vCPU-minutes."]}}